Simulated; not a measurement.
{"formula": "Zr2AuZn2", "space_group": "P4/mbm", "property": "plasma frequency and Fermi velocity", "method": {"name": "r²SCAN", "program": "The DFT code and BoltzTraP2 26.3.1", "known_error": "In our tests on 28 metals, its plasma frequencies missed the measured ones by 13% in the median and were mostly too high, most of all in the magnets Fe and FeSn, at 1.7 and 2.6 times the measured."}, "notes": ["BoltzTraP2 interpolated the bands from 740 irreducible k-points. The sums over the Fermi surface are at 300 K, without spin–orbit coupling. The plasma frequency is Drude's, unscreened. All electrons are taken to have one mean free path λ, which isn't calculated. Correlations that make electrons heavier are left out."], "values": {"plasma_frequency_eV": 2.71, "rms_fermi_velocity_1e5_m_per_s": 3.0, "resistivity_times_mean_free_path_1e-16_ohm_m2": 21.6, "lowest_plasma_frequency_eV": 2.09, "highest_plasma_frequency_eV": 3.64, "resistivity_times_mean_free_path_along_best_axis_1e-16_ohm_m2": 12.4, "resistivity_times_mean_free_path_along_worst_axis_1e-16_ohm_m2": 34.3}, "structure": {"cell": {"a": 6.713, "c": 4.001}, "sites": [["Zr", "4g", 0.1705, 0.6705, 0], ["Au", "2b", 0, 0, 0.5], ["Zn", "4h", 0.3705, 0.8705, 0.5]], "relaxed_in": "r²SCAN", "starting_structure": "a calculated one from the Open Quantum Materials Database"}, "ground_state": {"method": "r²SCAN", "program": "dft", "energy_above_hull_meV_per_atom": 20, "magnetic_order": "none"}, "notes_on_the_results": {"notes": ["The plasma frequency is 2.09 eV in the ab plane and 3.64 along c, with a root mean square of 2.71. On their own k-mesh, these sums have 0.56 states per eV and atom at the Fermi level.", "The resistivity times λ is 34.3 × 10⁻¹⁶ Ω m² in the ab plane and 12.4 along c, with a harmonic mean of 21.6."]}, "run_times": {"this_property": ["r²SCAN single point with band energies (10 atoms, 250 k-points, bands at 54 k-points): 15 s on 4 vCPUs (AMD EPYC).", "r²SCAN single point with band energies, 6 runs (10 atoms, 250 k-points): from 8 s (bands at 120 k-points) to 26 s (bands at 288 k-points) on 16 vCPUs, summing to 98 s.", "BoltzTraP2, band interpolation and Boltzmann transport, 4 runs (10 atoms, 8 bands): from 3 s (54 irreducible k-points) to 5 s (740 irreducible k-points) on 4 vCPUs (Intel Xeon), summing to 14 s.", "Together these used 28 vCPU-minutes."]}}